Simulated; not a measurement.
{"formula": "Re3B", "space_group": "Cmcm", "property": "the elastic constants, and the bulk, shear and Young's moduli", "method": {"name": "small strains, starting from the crystal as relaxed in PBEsol", "program": "our DFT code", "run_in": "PBEsol", "as_run": ["Our DFT code strained the relaxed crystal, in PBEsol."], "by_quantity": ["elastic constant C₁₁, elastic constant C₁₂, elastic constant C₁₃, elastic constant C₃₃, elastic constant C₄₄, elastic constant C₆₆: PBEsol; from a calculation that gave no moduli"], "in_general": "The cell is strained slightly along each independent direction, its atoms are relaxed, and the elastic constants are read from the stresses, in the ground state's own method and magnetic order. The moduli are Hill's means for a dense polycrystal at 0 K. They say how a perfect crystal gives at first, and nothing of when it yields or breaks. Our DFT code, VASP or ABINIT gives the forces and stresses, and our own scripts fit the constants to them. Outside our DFT code they also relax the atoms, and they correct VASP's stress for its cutoff.", "caveats": ["This is the usual orthorhombic Re₃B. A monoclinic form has been made under high pressure, of which we have no coordinates."]}, "notes": ["Our DFT code strained the relaxed crystal, in PBEsol."], "caution": "Some of these results are doubtful; see the notes after them.", "values": {"bulk_modulus_in_GPa": null, "shear_modulus_in_GPa": null, "Young's_modulus_in_GPa": null}, "structure": {"cell": {"a": 2.881, "b": 9.329, "c": 7.268}, "sites": [["Re", "4c", 0, 0.0753, 0.25], ["Re", "8f", 0, 0.3668, 0.0646], ["B", "4c", 0, 0.7544, 0.25]], "relaxed_in": "PBEsol", "starting_structure": "a measured one from the Crystallography Open Database"}, "notes_on_the_results": {"notes": ["Elastic constants in GPa (atoms relaxed under strains of about 2%, x along a and y in the plane of a and b): C₁₁ = 623, C₁₂ = 284, C₁₃ = 277, C₂₂ = 619, C₂₃ = 295, C₃₃ = 593, C₄₄ = −45.0, C₅₅ = 261, C₆₆ = 246.", "The crystal is mechanically unstable, and has no moduli: the strain ε₄ lowers its energy.", "A strain moves atoms by up to 0.10 Å, so a constant may depend on the strain's size."], "on_the_method": {"caveats": ["The crystal is mechanically unstable, and has no moduli: the strain ε₄ lowers its energy."]}}, "run_times": {"this_calculation": ["Our DFT code, PBEsol relaxation in a fixed cell for the elastic constants, 7 runs (8 atoms, 5,290 k-points): from 34 s (4 steps) to 2.5 min (8 steps) on 16 vCPUs (AMD EPYC), summing to 9.9 min.", "Our DFT code, PBEsol single point for the elastic constants (8 atoms, 5,290 k-points): 9 s on 16 vCPUs (AMD EPYC).", "Together these used 2.7 vCPU-hours."]}}